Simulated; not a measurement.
{"kind": "the pinning of a ferroelectric domain wall by a point defect", "material": "Hf₀.₅Zr₀.₅O₂ (ordered, in planes that alternate along c)", "phase": "the polar orthorhombic phase (Pca2₁), with its long axis a, its polar and spacer layers of oxygen stacked along b, and its polar axis c. Its non-polar parent is taken as the cubic fluorite", "condition": "on its own relaxed lattice", "wall": "180° wall on (010), with the tetragonal pattern reversed and the polar layers in register, which is locally Pbca", "domains": "B is A under the operation (a,b,−c) about a cation's site of the cubic fluorite. The tetragonal pattern is the oxygen columns' alternating shift along a.", "route": "As the wall moves, the threefold oxygens pass through the cations' plane, into the next tetrahedron along c. A layer that is half switched shears towards the monoclinic phase, and isn't counted as a form of this wall.", "defect": "a vacancy of O, with a charge of +1", "site": "at (0.25, 0.25, 0.25) of the non-polar parent's cell. The oxygen's site has 4 cation neighbours in A and 4 in B", "method": "Plane-wave PAW DFT at 0 K, with no applied field and no zero-point energy, in our DFT code, whose builds are named with the runs below. The main method is r²SCAN+rVV10, on whose forces the structures were relaxed. The periodic cell has 168 sites and two walls, and is 35 Å long. Its vectors are held at the clean cell's, midway through a step. The defect repeats every 7.3 Å along the wall, one to 53 Å², and every energy is for that area. A uniform background balances its charge, with no correction. Its images make a charged sheet, whose field can attract a wall that is more polarisable than a domain. One wall was put at 4 places, 5.0 Å apart. At each, the defect began on its own site, wherever the switching had carried that, and its diffusion wasn't searched. Deep in a domain the defect lies 10.1 Å or more from either wall. Each time DFT relaxed it, the learned potential PET-MAD then relaxed 11 shaken copies, and DFT tried the lowest other forms that it found, and those from the wall's other places, if any. PET-MAD also relaxed up to 20 starts each time with one nearby oxygen moved by about 1 Å. DFT tried up to three low forms from those, and any like forms from the other places, short of a hop, which lowered none of the structures. A wall's stated distance leaves out any slide or lean of under a fifth of a step. At its lowest place, the host's moves and any empty site count from a clean cell whose wall lies only about there, which can shift them by 0.1 Å or more. A climbing elastic band joins each place to the next. It began on the clean wall's path, and on another too where PET-MAD found a lower one from other orders of the moving rows. The values in r²SCAN, PBEsol, LDA and HSE06 are single points on the main method's structures, stretched to each one's own lattice, which tend to agree better than separate relaxations would. Our DFT code's energies are on a shifted 2×2×1 k-mesh, at a cutoff of 540 eV (510 in HSE06). Its search for lower electronic states was on for each of those points, and the defect's were spin-polarised.", "numerical_checks": "For 55 cases in AlN, GaN and ZnO, a cell of 1.5 or 2 times the area, with longer columns, changed 54 bindings by 0.012 eV on average (7% of their mean size, and 0.15 eV at most, though some under 0.04 eV rose by half or more), and one by 0.22 eV, or 46% (GaN's N vacancy with a charge of +3, which took another form in the wider cell). But the barrier through the defect, less the clean wall's, fell in 46 of the 47 that have one, on average by about 100% of its mean size, and in nine enough to change its sign. For three defects in PbTiO₃, at 2.25 times the area, those two changes were 27% and 87%. For six at HfO₂'s Pbca wall, at twice the area, they were 7% and 104%, and for a charged vacancy the second changed sign. At another of HfO₂'s (010) walls three bindings fell by 8 to 38%, most for a charged vacancy that had held the wall partway through a step. So barriers, and such bindings, hold only for the cell that is named. Other walls of fluorites, and the niobates, hadn't been compared so. In 16 cases VASP's bindings on the same structures differed by 4% on average. Three times as many shaken copies changed none of 15 defects in AlN, HfO₂ and PbTiO₃ by over 1 meV, but shakes can miss a lower form altogether. Only fluorites can have had such starts, and the method says if they did. ", "series": ["The 180° wall on (010), with the tetragonal pattern reversed and the polar layers in register, which is locally Pbca, moving so that the threefold oxygens pass through the cations' plane, into the next tetrahedron along c, in Hf₀.₅Zr₀.₅O₂ (ordered, in planes that alternate along c), on its own relaxed lattice, with a defect at (0.25, 0.25, 0.25) of the non-polar parent's cell, in a supercell of 168 sites, changing the defect", "The 180° wall on (010), with the tetragonal pattern reversed and the polar layers in register, which is locally Pbca, moving so that the threefold oxygens pass through the cations' plane, into the next tetrahedron along c, with a vacancy of O, with a charge of +1, at (0.25, 0.25, 0.25) of the non-polar parent's cell, in a supercell of 168 sites, changing the crystal"], "lab_check": "No measured wall energy, barrier or binding energy was found for HfO₂ or ZrO₂, so these values are unchecked. Of the first twelve 180° walls calculated in Hf₀.₅Zr₀.₅O₂, the main method's lowest is the one that is locally Pbca, which is the one that has been imaged (PMC8814215). That is a weak test, since earlier calculations agree. A preprint's line scans find more La at two of HfO₂'s walls than in the domains (arXiv:2603.15041), and our mark, set beforehand, was that La paired with a vacancy binds by over 0.05 eV at more than half of the walls. It does so at four of the six that were calculated, one of them by only 0.07 eV, and the other two give no binding, since the vacancy hops. That too is weak, as it tests only a sign, and our rule for telling a hop was settled after those runs.", "frame": "The wall lies in the xy plane, with the domain A above it and B below, and a step moves it upwards, so that B grows. From the non-polar parent, A's cations are shifted against its anions towards +x, and B's towards −x, and at a 90° wall both towards +z as well. A row is a line of atoms along x.", "meanings": "The binding energy is how far the lowest of the wall's places lies below the defect deep in the domain that it prefers. It's about zero or negative for a defect that repels the wall. It's counted from the named site, and another may be far lower even in a domain. The highest climb is the largest rise from any place to a later one as the wall passes, where steps beyond those calculated are taken to have the clean barrier.", "binding_energy_eV": {"r²SCAN+rVV10": -0.001, "r²SCAN": -0.001, "PBEsol": -0.001, "LDA": -0.001, "HSE06": 0.0}, "energy_deep_in_B_less_that_deep_in_A_eV": {"r²SCAN+rVV10": -0.005, "r²SCAN": -0.005, "PBEsol": -0.014, "LDA": -0.022, "HSE06": -0.003}, "clean_wall's_barrier_eV": {"r²SCAN+rVV10": 0.743, "r²SCAN": 0.774, "PBEsol": 0.729, "LDA": 0.766, "HSE06": 0.849}, "barrier_of_the_step_through_the_defect_upwards_and_downwards_eV": {"r²SCAN+rVV10": [0.937, 0.964], "r²SCAN": [0.976, 1.01], "PBEsol": [0.9, 0.924], "LDA": [0.926, 0.946], "HSE06": [1.049, 1.091]}, "highest_climb_to_pass_the_defect_upwards_and_downwards_eV": {"r²SCAN+rVV10": [0.982, 0.987], "r²SCAN": [1.028, 1.033], "PBEsol": [0.929, 0.943], "LDA": [0.942, 0.964], "HSE06": [1.111, 1.115]}, "agreement": "Every method puts the defect's binding energy to the wall within 0.02 of zero. The methods agree on the sign of the barrier of the step through the defect, as the mean of its two directions, less the clean wall's, and span 23% of the largest value. The methods agree on the sign of the highest climb to pass the defect, in the harder direction, less the clean wall's barrier, and span 25% of the largest value.", "as_the_wall_passes": {"states": ["defect deep in A", "wall 5.0 Å below the defect", "top of band 1", "wall 0.0 Å below the defect", "top of band 2", "wall 5.0 Å above the defect", "top of band 3", "wall 10.1 Å above the defect", "defect deep in B"], "energies_eV": {"r²SCAN+rVV10": [0.0, 0.009, 0.809, 0.044, 0.982, 0.017, 0.828, -0.004, -0.005], "r²SCAN": [0.0, 0.01, 0.851, 0.052, 1.028, 0.018, 0.865, -0.005, -0.005], "PBEsol": [0.0, 0.007, 0.761, 0.03, 0.929, 0.005, 0.803, -0.013, -0.014], "LDA": [0.0, 0.005, 0.773, 0.016, 0.942, -0.004, 0.83, -0.021, -0.022], "HSE06": [0.0, 0.011, 0.934, 0.063, 1.111, 0.02, 0.946, -0.003, -0.003]}}, "in_r²SCAN+rVV10": {"clean_wall_energy_mJ_per_m2": -31, "single_domain": {"lattice_Å": {"a": 5.251, "b": 5.039, "c": 5.063}, "change_of_polarisation_as_the_wall_passes_by_Berry_phases_µC_per_cm2": 134.4}, "deep_in_A": {"a vacancy of O": {"distances_of_the_nearest_counter_ions_from_the_empty_site_Å": [2.09, 2.25, 2.3, 2.4]}, "furthest_move_of_a_host_atom": "Hf, by 0.17 Å"}, "deep_in_B": {"a vacancy of O": {"distances_of_the_nearest_counter_ions_from_the_empty_site_Å": [2.11, 2.27, 2.3, 2.38]}, "furthest_move_of_a_host_atom": "O, by 0.19 Å"}, "at_the_lowest_of_the_wall's_places": {"a vacancy of O": {"distances_of_the_nearest_counter_ions_from_the_empty_site_Å": [2.11, 2.27, 2.3, 2.37]}, "furthest_move_of_a_host_atom": "O, by 0.19 Å"}}, "from_the_last_filled_level_to_the_first_empty_one_on_the_k-mesh_deep_in_A_deep_in_B_and_at_the_lowest_place_eV": {"about": "The charged sheet bends the bands across this cell, which can narrow these by 1 eV or more, and in a squat cell its images can widen them. So they're neither the crystal's gap nor a lone defect's level.", "r²SCAN+rVV10": [1.38, 1.34, 1.34], "HSE06": [1.97, 1.93, 1.93], "with_the_walls_and_no_defect": {"r²SCAN+rVV10": 4.6, "HSE06": 5.72}}, "structure_in_r²SCAN+rVV10": {"about": "The atoms within 3.9 Å of the defect at the lowest of the wall's places, in Å from it.", "atoms": ["Hf -1.213 1.399 1.014", "Zr 1.332 1.137 -1.447", "Hf -1.246 -1.272 -1.449", "O -2.323 -0.202 0.018", "Zr 1.379 -1.625 1.046", "O 0.576 -0.683 -2.276", "O 2.493 -0.178 -0.016", "O 0.041 -2.497 -0.320", "O 0.043 2.612 -0.404", "O 0.631 1.854 1.893", "O 0.508 -0.690 2.593", "O -1.960 0.496 -2.400", "O -1.949 0.492 2.667", "O -2.463 2.415 -0.375", "O -1.951 -2.158 2.008", "O 2.608 2.445 -0.399", "O 0.554 1.916 -3.122", "O -2.455 -2.806 -0.399", "O 2.600 -2.836 -0.375"]}, "run_times": ["r²SCAN+rVV10 relaxation of the unit cell in our DFT code, with starts or steps proposed by the learned potential PET-MAD, and its Berry phases (12 atoms): 55 s on 8 vCPUs (AMD EPYC).", "r²SCAN+rVV10 relaxations and elastic bands of a clean wall in our DFT code, with starts or steps proposed by the learned potential PET-MAD (84 atoms): 2,424 s on 8 vCPUs (AMD EPYC).", "r²SCAN+rVV10 single points in our DFT code, with a search for lower electronic states (84 atoms): 437 s on 8 vCPUs (AMD EPYC).", "r²SCAN+rVV10 relaxations and elastic bands of the clean wall in the defect's cell, in our DFT code, with starts or steps proposed by the learned potential PET-MAD (168 atoms): 4,238 s on 32 vCPUs (AMD EPYC).", "r²SCAN+rVV10 relaxations of the defect with the wall at one place, in our DFT code, with starts or steps proposed by the learned potential PET-MAD, 6 runs (167 atoms): 353 to 768 s each on 32 vCPUs (AMD EPYC, AMD EPYC 9755).", "r²SCAN+rVV10 relaxations in our DFT code, where the defect's forms at the wall's places differed, from each other's: 5 s on 32 vCPUs (AMD EPYC 9755).", "a search by the learned potential PET-MAD for forms of the defect with one anion moved far, and r²SCAN+rVV10 relaxations in our DFT code of any low ones, 6 runs (167 atoms): 208 to 986 s each on 32 vCPUs (AMD EPYC 9755, Intel Xeon).", "r²SCAN+rVV10 elastic bands of one step of the wall, in our DFT code, with starts or steps proposed by the learned potential PET-MAD, 3 runs (167 atoms): 1,625 to 3,654 s each on 32 vCPUs (AMD EPYC, Intel Xeon).", "r²SCAN+rVV10 single points in our DFT code, with a search for lower electronic states, 2 runs (167 to 168 atoms): 663 to 2,567 s each on 32 vCPUs (AMD EPYC 9755).", "r²SCAN relaxation of the unit cell in our DFT code, with starts or steps proposed by the learned potential PET-MAD, and its Berry phases (12 atoms): 61 s on 8 vCPUs (AMD EPYC).", "r²SCAN single points in our DFT code, with a search for lower electronic states, 2 runs (167 to 168 atoms): 462 to 2,539 s each on 32 vCPUs (AMD EPYC, Intel Xeon).", "PBEsol relaxation of the unit cell in our DFT code, with starts or steps proposed by the learned potential PET-MAD, and its Berry phases (12 atoms): 62 s on 8 vCPUs (AMD EPYC).", "PBEsol single points in our DFT code, with a search for lower electronic states, 2 runs (167 to 168 atoms): 166 to 1,449 s each on 32 vCPUs (AMD EPYC 9755).", "LDA relaxation of the unit cell in our DFT code, with starts or steps proposed by the learned potential PET-MAD, and its Berry phases (12 atoms): 55 s on 8 vCPUs (AMD EPYC).", "LDA single points in our DFT code, with a search for lower electronic states, 2 runs (167 to 168 atoms): 110 to 1,500 s each on 32 vCPUs (AMD EPYC, AMD EPYC 9755).", "HSE06 relaxation of the unit cell in our DFT code, with starts or steps proposed by the learned potential PET-MAD (12 atoms): 60 s on 8 vCPUs (AMD EPYC).", "HSE06 single points in our DFT code, with a search for lower electronic states, 2 runs (167 to 168 atoms): 3,294 to 9,901 s each on 60 vCPUs (Intel Xeon)."]}